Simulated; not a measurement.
{"reaction": "SrI2 → SrI + I", "what": "Loss of I from strontium diiodide as a radical, in the gas", "about": "Each species is calculated as one uncharged molecule in vacuum, in its lowest form found, whatever its form in a real solid, liquid or vapour. Molecules are chosen to fill series, and some have never been made.", "series": ["Loss of I from MI2 as a radical, in the gas", "Loss of X from SrX2 as a radical, in the gas"], "method": {"program": "The DFT code, in Gaussian basis sets, with all electrons and scalar relativity (X2C).", "structures": "Shapes, conformers and spins were searched with the learned potential OrbMol-v2. The lowest few of each spin were then relaxed in PBE0-D3(BJ), which also gave the harmonic vibrations. That used x2c-TZVPPall on C and H, and the energies' basis on other atoms.", "energies": "Single points on those structures, each with a search for lower electronic states, in x2c-TZVPPall (quadruple zeta from K on) with added diffuse functions, and with no counterpoise correction. Open shells are unrestricted, and so is a singlet where that lowers it. Each species has the spin that is lowest in ωB97M-V, which is the main method. ωB97M(2) is a double hybrid.", "CCSD(T)": "On restricted Hartree–Fock orbitals, in x2c-TZVPPall, plus MP2's change on going to x2c-QZVPPall with added diffuse functions. Hf to Hg instead have cc-pwCVTZ-PP and cc-pwCVQZ-PP, with core potentials. The valence is correlated, with any shells just under it, and the rest is frozen. It isn't extrapolated to a complete basis.", "thermal_terms": "An ideal gas at 1 bar, of rigid rotors with PBE0-D3(BJ)'s unscaled harmonic vibrations. The entropy of modes under about 100 cm⁻¹ is damped by Grimme's formula. Only one conformer counts, so entropies and free energies of floppy molecules are rough. All the methods share these terms, and the spin–orbit shift.", "charges_and_bond_orders": "Intrinsic charges and spin populations come from the DFT code's own form of intrinsic atomic orbitals, and bond orders are Wiberg–Mayer indices in similar orbitals.", "spin_orbit_coupling": "Its shift is that of self-consistent two-component PBE0, in a triple-zeta basis with spin–orbit core potentials on heavy atoms. A light degenerate radical has its first-order lowering instead, and a free F, Cl or Br atom has its hydride's shift plus that lowering (an atom's from the DFT code's built-in PBE atom)."}, "check_against_measurements": "This reaction counts as unchecked, as the check had too few cases like it. On 36 measured main-group bond enthalpies (nearly all to H, halogens or alkyls, and none of them to Ga or In), ωB97M-V is off by a mean of 10 kJ/mol (3.1%), and passes the marks that were set beforehand.", "check_of_the_search": "Of 139 random reactions that were searched again, with 2.5 times the effort and other random starts, 0 of 263 species and 2 of 32 saddles came out over 4 kJ/mol lower. The largest fall in a barrier was 41 kJ/mol (13%). The reaction enthalpies moved by a mean of 0.1 kJ/mol (0.04%). That leaves out 1 whose repeat hadn't ended.", "products_less_reactants": {"enthalpy_at_298_K_kJ_per_mol": {"ωB97M-V": 347.8, "PBE0-D3(BJ)": 342.8, "r²SCAN-D4": 349.3, "ωB97M(2)": 342.2, "CCSD(T)": 346.8}, "agreement": "The 5 values agree on its sign. They span 7 kJ/mol, or 2% of ωB97M-V's.", "its_parts_kJ_per_mol": {"ωB97M-V electronic energy": 381.2, "spin–orbit shift": -32.1, "PBE0-D3(BJ) zero-point energy": -1.0, "heating to 298 K": -0.4}, "PBE0-D3(BJ)_entropy_at_298_K_J_per_mol_K": 114, "ωB97M-V_Gibbs_energy_at_1_bar_kJ_per_mol": {"298 K": 314, "500 K": 289, "700 K": 263}, "D3(BJ)_dispersion's_part_of_PBE0's_value_kJ_per_mol": 1.5}, "the_broken_bond_in_PBE0-D3(BJ)": {"ligand": "I", "distances_Å": {"Sr–I": 2.984}, "bond_order": 0.4, "relaxed_force_constant_N_per_m": 95, "ligand's_intrinsic_charge_e": -0.88, "ligand's_Bader_charge_e": -0.8, "electronic_energy_to_part_the_unrelaxed_fragments_kJ_per_mol": 374, "their_relaxation_afterwards_kJ_per_mol": {"the rest": 0, "the ligand": 0}}, "ceilings_on_the_rate": {"method": "A rough ceiling, as no path was searched: the equilibrium constant, times the rate at which the two products would rejoin if every collision of hard spheres 5 Å across did so, and at most kT/h. A barrier to rejoining, a change of spin or the need to line up makes the real rate lower, perhaps by powers of ten. It's the forward rate alone, in the high-pressure limit, so a small molecule at a reactor's pressure can be far slower, and a surface far faster. The rates aren't checked against measurements, and an error of 10 kJ/mol changes one 8-fold at 300 °C. The methods share their entropies, whose error can be tenfold too, and isn't in the spread.", "200 °C": {"log10_of_the_rate_per_s": {"ωB97M-V": -22.6, "PBE0-D3(BJ)": -22.1, "r²SCAN-D4": -22.8, "ωB97M(2)": -22.0, "CCSD(T)": -22.5}, "spread_across_methods_in_powers_of_ten": 0.8, "in_ωB97M-V": {"set_by": "the products' parting", "ΔH_kJ_per_mol": 347, "log10_of_the_prefactor_of_exp(−ΔH/RT)_per_s": 15.7}}, "300 °C": {"log10_of_the_rate_per_s": {"ωB97M-V": -15.9, "PBE0-D3(BJ)": -15.4, "r²SCAN-D4": -16.0, "ωB97M(2)": -15.4, "CCSD(T)": -15.8}, "spread_across_methods_in_powers_of_ten": 0.6, "in_ωB97M-V": {"set_by": "the products' parting", "ΔH_kJ_per_mol": 347, "log10_of_the_prefactor_of_exp(−ΔH/RT)_per_s": 15.7}}, "400 °C": {"log10_of_the_rate_per_s": {"ωB97M-V": -11.2, "PBE0-D3(BJ)": -10.8, "r²SCAN-D4": -11.3, "ωB97M(2)": -10.7, "CCSD(T)": -11.1}, "spread_across_methods_in_powers_of_ten": 0.5, "in_ωB97M-V": {"set_by": "the products' parting", "ΔH_kJ_per_mol": 346, "log10_of_the_prefactor_of_exp(−ΔH/RT)_per_s": 15.7}}}, "species": [{"species": "SrI2", "name": "strontium diiodide", "formula": "I2Sr", "spin": "singlet", "starts_relaxed": {"by the learned potential": 8, "by DFT, until clearly higher": 3}, "in_PBE0-D3(BJ)": {"bonds_to_the_centre": [{"ligand": "I", "count": 2, "distances_Å": {"Sr–I": 2.983}, "bond_order": 0.4, "relaxed_force_constant_N_per_m": 95, "ligand's_intrinsic_charge_e": -0.88}], "angles_degrees": {"I–Sr–I": [180]}, "centre's_charge_e": {"intrinsic": 1.76, "Bader": 1.6}, "dipole_moment_D": 0.04, "highest_filled_level_eV": -7.14, "orbital_gap_eV": 4.85, "zero_point_energy_kJ_per_mol": 2.0, "entropy_at_298_K_J_per_mol_K": 339, "strongest_harmonic_infrared_bands_[cm⁻¹,km/mol]": [[214, 90]], "atoms_Å": "Sr 0.000 0.000 0.000; I -2.461 0.707 1.531; I 2.462 -0.719 -1.524"}}, {"species": "SrI", "name": "strontium monoiodide", "formula": "ISr", "spin": "doublet", "⟨S²⟩_in_ωB97M-V": 0.751, "starts_relaxed": {"by the learned potential": 8, "by DFT, until clearly higher": 1}, "in_PBE0-D3(BJ)": {"bonds_to_the_centre": [{"ligand": "I", "count": 1, "distances_Å": {"Sr–I": 2.969}, "bond_order": 0.39, "relaxed_force_constant_N_per_m": 92, "ligand's_intrinsic_charge_e": -0.92}], "centre's_charge_e": {"intrinsic": 0.92, "Bader": 0.81}, "centre's_intrinsic_spin_population": 0.92, "dipole_moment_D": 5.05, "highest_filled_level_eV": -4.25, "orbital_gap_eV": 2.01, "zero_point_energy_kJ_per_mol": 1.0, "entropy_at_298_K_J_per_mol_K": 272, "strongest_harmonic_infrared_bands_[cm⁻¹,km/mol]": [[173, 20]], "atoms_Å": "Sr 0.000 0.000 0.000; I -2.456 0.775 1.477"}}, {"species": "I", "name": "iodine atom", "formula": "I", "smiles": "[I]", "spin": "doublet", "⟨S²⟩_in_ωB97M-V": 0.753}], "run_times": ["search over shapes, conformers and spins, with the learned potential OrbMol-v2, 2 runs (2 to 3 atoms): 9 to 11 s each on 4 vCPUs (AMD EPYC).", "PBE0-D3(BJ) relaxations and vibrations, in the DFT code, 3 runs (1 to 3 atoms): 6 to 279 s each on 4 vCPUs (AMD EPYC).", "single points in four functionals, with PBE0's charges and bond orders, in the DFT code, 3 runs (1 to 3 atoms): 7 to 95 s each on 4 vCPUs (AMD EPYC).", "PBE0 single points without and with spin–orbit coupling, in the DFT code, 3 runs (1 to 3 atoms): 4 to 29 s each on 4 vCPUs (AMD EPYC).", "CCSD(T) in a triple-zeta basis, and MP2 in a quadruple-zeta one, in the DFT code, 2 runs (2 to 3 atoms): 23 to 39 s each on 8 vCPUs (AMD EPYC).", "CCSD(T) in a triple-zeta basis, and MP2 in a quadruple-zeta one, in the DFT code (1 atoms): 5 s on 4 vCPUs (AMD EPYC).", "PBE0-D3(BJ) single points of the two unrelaxed fragments, in the DFT code (2 atoms): 17 s on 4 vCPUs (AMD EPYC)."]}